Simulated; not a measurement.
{"formula": "CaIn2Sb2", "space_group": "P6_3/mmc", "property": "relaxed structure and formation energy", "method": {"name": "r²SCAN+rVV10", "program": "dft"}, "notes": ["A learned potential took the relaxation's first steps, and DFT finished it. No distortion of lower symmetry was looked for, except any that an order of spins or orbitals brings, so the crystal may be unstable against one.", "The values with spin–orbit coupling rest on a further run, with no atom moved. All the others leave it out.", "The hull is built from a list of measured and predicted phases of these elements, in the same method. Most of those were relaxed by a learned potential and then loosely by DFT, which in a few left the potential's cell as it was.", "The states at the Fermi level are averaged over about 0.1 eV.", "The formation energy is relative to fcc Ca, fcc In and rhombohedral Sb.", "Our list of phases has no other structure of this formula, so none was compared."], "structure": {"cell": {"a": 4.46, "c": 18.406}, "sites": [["Ca", "2a", 0, 0, 0], ["In", "4f", "1/3", "2/3", 0.1743], ["Sb", "4f", "1/3", "2/3", 0.6054]], "relaxed_in": "r²SCAN+rVV10", "before_relaxation": {"source": "a calculated one, made by putting other elements into a structure from the Materials Project or the Crystallography Open Database and relaxing it with the learned potential PET-OMat", "space_group": "P6_3/mmc", "cell": {"a": 4.571, "c": 18.381}, "sites": [["Ca", "2a", 0, 0, 0], ["In", "4f", "1/3", "2/3", 0.1727], ["Sb", "4f", "1/3", "2/3", 0.6047]]}}, "values": {"formation_energy_eV_per_atom": -0.571, "energy_above_hull_meV_per_atom": 0, "cohesive_energy_eV_per_atom": 3.19, "band_gap_eV": 0.0, "states_at_fermi_level_per_eV_per_atom": 0.03, "unenhanced_sommerfeld_coefficient_mJ_per_K2_per_mol_of_atoms": 0.08, "density_g_per_cm3": 5.38, "volume_Å3_per_atom": 31.71, "magnetic_order": "none", "formation_energy_with_spin_orbit_eV_per_atom": -0.572, "band_gap_with_spin_orbit_eV": 0.0, "states_at_fermi_level_with_spin_orbit_per_eV_per_atom": 0.04, "dimensions_of_bonding": 3, "is_polar": false, "nearest_neighbours_Å": {"In–In": 2.79, "In–Sb": 2.87, "Ca–Sb": 3.22}, "neighbours": {"Ca": "6 Sb at 3.22 Å [octahedron]", "In": "1 In at 2.79 Å and 3 Sb at 2.87 Å", "Sb": "3 In at 2.87 Å and 3 Ca at 3.22 Å"}, "lowest_mixture_of_other_formulas": [{"formula": "CaInSb", "space_group": "Cmcm", "share_of_atoms": 0.6, "formation_energy_eV_per_atom": -0.79, "structure_is_from": "Alexandria"}, {"formula": "InSb", "space_group": "F-43m", "share_of_atoms": 0.4, "formation_energy_eV_per_atom": -0.201, "structure_is_from": "the Materials Project"}], "energy_above_that_mixture_meV_per_atom": -16}, "notes_on_the_results": {"notes": ["The relaxed crystal is itself among the listed phases, one built by analogy with a form of CaIn₂P₂.", "No moments survive from a start with parallel spins.", "It has no gap, as the valence and conduction bands overlap, by at least 0.34 eV.", "With spin–orbit coupling it has no gap, as the valence and conduction bands overlap by at least 0.41 eV. Without it there is none, as they overlap by at least 0.34 eV. The two overlaps come from different k-points, so a change in them needn't all be the coupling's."], "on_the_method": {"known_error": "On compounds with a large volume per atom in our tests, it missed measured formation enthalpies by 0.06 eV per atom and volumes by 1.7% on average. Its competing phases and elements may have used any of our builds. Put on one zero, their energies agreed within 0.13 meV per atom in nine of ten, but about one magnetic run in fifty ended in another state."}}, "run_times": {"relaxation_and_ground_state": ["r²SCAN+rVV10 single point (10 atoms, 50 k-points, spin-polarised): 6 s on 16 vCPUs (Intel Xeon).", "r²SCAN+rVV10 single point (10 atoms, 363 k-points): 11 s on 4 vCPUs (Intel Xeon 6975P-C).", "r²SCAN+rVV10 single point, 2 runs (10 atoms, 128 k-points, light settings): 2 s and 3 s (spin-polarised) on one H100 GPU.", "r²SCAN+rVV10 relaxation (10 atoms, 162 k-points, 6 steps): 18 s on 4 vCPUs (AMD EPYC 9R45).", "r²SCAN+rVV10 single point with band energies (10 atoms, 243 k-points, bands at 90 k-points): 15 s on 16 vCPUs (AMD EPYC).", "r²SCAN+rVV10 single point with band energies (10 atoms, 243 k-points, bands at 244 k-points): 3 s on one H100 GPU.", "r²SCAN+rVV10 single point with band energies, 2 runs (10 atoms, 243 k-points): 9 s (bands at 10 k-points) and 11 s (bands at 18 k-points) on 4 vCPUs (AMD EPYC 9R45).", "r²SCAN+rVV10 single point with density of states (10 atoms, 98 k-points, 784-point k-mesh for the density of states): 17 s on 4 vCPUs (AMD EPYC 9R45).", "r²SCAN+rVV10+SOC single point with density of states (10 atoms, 98 k-points, 784-point k-mesh for the density of states): 22 s on 16 vCPUs (AMD EPYC).", "r²SCAN+rVV10+SOC single point with band energies (10 atoms, 98 k-points, bands at 8 k-points): 3 s on one H100 GPU.", "Together these used 16 vCPU-minutes and 12 s of an H100."]}}